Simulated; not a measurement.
{"material": "amorphous SiO₂/largely crystalline HfO₂ with an oxide layer of 75% Al and 25% Zr", "family": "dipole layers between amorphous silica and largely crystalline hafnia", "design": {"dopant": "Al", "codopant": "Zr", "share": 25}, "added_cations_1e14_per_cm2": {"Al": 5.44, "Zr": 1.81}, "method": "Learned potentials made this structure. NEP89 quenched the two films, and PET-MAD relaxed them, and then, with every mass set to 25 u, melted the middle of the stack at 5000 K, held it at 3200 K for 4.5 ps, cooled it to 1400 K in 9 ps and then to 100 K, and relaxed it. r²SCAN at 500 eV (PAW, Γ point, dipole correction) then relaxed it for up to 12 steps, towards 0.12 eV/Å. Atoms tagged 0 stayed where the potentials put them, and those tagged 2 moved as one body. The undoped stacks' and crystalline oxides' values were calculated beforehand in the DFT code, with the same PAW files. A threshold shift is the vacuum step of a blank, which is the same stack with a layer of HfO₂, less this stack's.", "check_against_measurements": "This method missed its check: for six elements, differences between mean shifts were 0.32 V off, where 0.25 was allowed and predicting no change gives 0.44. That supports a large change's direction, and not its size. The other quantities are unchecked. Measured with Al alone, in other stacks: +40 mV for each 10¹⁴/cm² (Suarez-Segovia et al., IEEE Electron Device Letters), and +0.12 V for 0.56 nm of its oxide (Zheng et al., IEEE Transactions on Electron Devices, 2022). No measured shift was compared for Zr.", "limits": "There is no silicon channel, gate metal or fixed charge, and the layer was put at the interface by hand. The potentials have no explicit long-range electrostatics. PET-MAD's energies favour large dipoles more than r²SCAN's do, so it probably exaggerates differences between layers. The slab's free faces can set its gap. The melt's height is fixed by an assumed volume for each oxide, which the added thickness mostly repeats.", "note": "This is one small glass. Its step scatters from glass to glass by 0.6 to 1.2 V, depending on the layer, so only the mean of many is a prediction. A state's shares are as the DFT code divides it among the atoms, and another division would give other shares.", "zero_of_the_shifts": "The blank only adds HfO₂ to HfO₂, which should shift nothing, yet its vacuum step lies 0.26 ± 0.05 V from that of the stack with no layer, for an unknown cause. So the zero of these shifts is unsure by about that much, and those from the blank were mostly more negative than the measured ones.", "threshold_shift_of_all_cells_V": {"mean": 0.137, "standard_error": 0.077, "cells": 126, "mean_from_the_stack_with_no_layer": 0.397}, "r2SCAN": {"vacuum_step_hafnia_less_silica_eV": 0.123, "slab_gap_eV": 3.913, "highest_filled_state_shares": {"O": 0.94, "Si": 0.0, "Hf": 0.04, "Al": 0.01, "Zr": 0.0}, "lowest_empty_state_shares": {"O": 0.56, "Si": 0.19, "Hf": 0.01, "Al": 0.01, "Zr": 0.23}, "threshold_shift_V": -1.519, "largest_force_left_eV_per_angstrom": 0.059, "dopants": {"Al": {"effective_coordination_number": 4.28, "oxygen_bond_angstrom": 1.807, "share_of_its_oxygens_on_Si": 0.36, "share_of_its_oxygens_on_Hf": 0.6}, "Zr": {"effective_coordination_number": 4.18, "oxygen_bond_angstrom": 2.015, "share_of_its_oxygens_on_Si": 0.5, "share_of_its_oxygens_on_Hf": 0.12}}, "Si_O_Si_bridges": 41, "oxygens_on_one_Si": 14, "O_O_bonds": 0}, "structure_from_the_learned_potentials": {"cell_angstrom": [10.5, 10.5, 29.0], "elements": "O O Si O Si O O O O O Si Si O O O O O O O Si O O Si O O O O O Si O O O O Si O Si O Si O O Si O O O Si O O O Si O Si Si Si Si Si O O O O O O O O O Si Si Si Si O Si O Si O O O Hf O O O O O O O Hf Hf O O O O O Hf Hf O O O O O O Hf Hf O O Hf O Hf O O Hf Hf O Hf Hf O O Hf O Hf O O Hf O O O O O O Hf O Hf O O Hf O O O Hf O Hf Hf O O Hf Hf O O Al Al Zr Al Zr O O Al Al O O Al O O O O O O O O", "tags": "111011001000011111000100110010101011101010011011010000000011000001111111212212121112222111212211112111111221122112221222212122221122111211222112111111111111111111111", "positions_angstrom": [[4.316, 4.699, 11.809], [10.257, 4.692, 9.697], [2.388, 0.214, 9.61], [2.556, 7.418, 8.868], [4.515, 4.926, 13.426], [8.357, 3.89, 14.845], [2.048, 0.667, 8.041], [3.734, 3.728, 6.107], [1.311, 9.574, 10.006], [0.396, 8.59, 7.823], [4.088, 7.032, 8.518], [5.14, 9.681, 6.988], [4.251, 5.845, 7.43], [2.719, 3.586, 17.35], [7.525, 8.668, 15.227], [9.229, 6.347, 16.335], [0.277, 7.337, 10.21], [10.416, 5.474, 12.201], [7.866, 5.01, 7.718], [4.957, 4.532, 6.792], [5.914, 10.472, 8.19], [8.283, 10.428, 9.471], [1.022, 4.642, 8.681], [4.654, 8.32, 7.728], [7.9, 1.781, 11.289], [6.29, 9.079, 10.35], [7.579, 8.41, 8.019], [7.849, 2.363, 8.458], [0.374, 1.417, 11.21], [9.134, 9.117, 5.946], [10.389, 2.438, 12.453], [1.551, 3.405, 7.769], [6.99, 4.546, 10.019], [1.189, 8.236, 9.171], [5.883, 4.352, 14.009], [10.071, 5.943, 10.741], [4.374, 8.604, 12.143], [7.139, 3.821, 8.538], [2.556, 6.566, 11.798], [9.204, 5.132, 5.575], [2.789, 4.996, 11.262], [6.347, 9.361, 5.913], [3.873, 10.435, 6.315], [2.346, 4.958, 9.666], [4.739, 8.718, 10.576], [7.524, 7.031, 5.832], [6.367, 6.653, 12.012], [1.939, 1.31, 10.745], [2.306, 0.413, 6.457], [3.808, 9.938, 9.924], [7.704, 5.474, 6.17], [7.001, 9.549, 9.013], [0.225, 5.644, 5.963], [2.143, 3.384, 6.227], [7.676, 8.526, 6.394], [5.615, 3.677, 8.009], [6.231, 4.824, 5.763], [2.024, 1.841, 5.724], [4.713, 7.174, 9.98], [10.075, 1.796, 9.84], [0.423, 7.21, 5.507], [0.58, 5.734, 7.557], [1.295, 9.807, 5.792], [1.266, 4.502, 5.398], [0.193, 8.676, 6.232], [3.282, 7.55, 12.86], [7.271, 5.582, 11.259], [8.459, 1.538, 9.791], [8.545, 6.581, 10.746], [7.425, 4.818, 13.939], [4.434, 9.773, 17.83], [3.452, 2.094, 17.528], [9.187, 6.832, 21.767], [0.431, 2.925, 19.335], [7.437, 9.585, 23.54], [5.69, 8.296, 23.161], [4.009, 0.2, 20.058], [2.192, 4.312, 21.577], [3.829, 8.098, 19.592], [3.941, 1.902, 23.599], [0.713, 4.336, 14.732], [1.507, 6.879, 15.592], [7.638, 5.501, 19.952], [9.193, 3.054, 23.165], [0.439, 0.468, 22.066], [5.695, 4.304, 21.58], [0.443, 1.902, 23.594], [4.732, 8.979, 15.188], [0.464, 0.369, 19.888], [9.56, 0.236, 17.805], [9.188, 8.297, 23.159], [9.41, 9.558, 19.455], [3.934, 9.587, 23.535], [7.438, 7.145, 23.587], [4.517, 2.502, 18.721], [2.172, 8.816, 17.064], [3.803, 5.243, 19.688], [6.244, 7.719, 18.528], [7.439, 5.713, 22.061], [8.494, 10.383, 16.007], [7.461, 10.265, 19.846], [3.771, 6.585, 16.53], [5.593, 9.54, 19.444], [0.279, 5.423, 20.004], [2.51, 9.63, 19.021], [3.936, 7.147, 23.587], [3.939, 4.342, 23.533], [1.794, 4.439, 19.276], [9.768, 4.163, 16.187], [0.435, 9.588, 23.531], [3.937, 5.716, 22.061], [7.763, 6.339, 18.105], [9.909, 8.795, 15.941], [7.443, 1.9, 23.602], [3.94, 0.468, 22.073], [0.441, 4.343, 23.528], [4.515, 6.678, 18.362], [5.693, 9.555, 21.582], [2.19, 6.835, 21.763], [5.693, 3.051, 23.167], [2.192, 1.583, 21.779], [6.721, 0.221, 16.688], [5.689, 6.829, 21.77], [8.984, 7.849, 18.456], [2.186, 9.558, 21.577], [9.191, 4.308, 21.577], [2.192, 3.054, 23.163], [5.692, 1.58, 21.786], [2.343, 5.1, 15.895], [7.461, 6.389, 14.414], [9.19, 1.583, 21.781], [7.441, 0.466, 22.074], [8.669, 4.499, 17.864], [1.036, 5.416, 17.59], [5.924, 5.171, 17.997], [2.188, 8.299, 23.156], [2.483, 8.406, 13.892], [5.764, 3.799, 19.476], [0.438, 5.718, 22.055], [7.444, 4.341, 23.535], [9.183, 9.558, 21.58], [9.097, 3.812, 19.654], [0.424, 7.603, 17.23], [0.44, 7.147, 23.583], [9.574, 7.86, 13.366], [8.853, 1.411, 12.748], [2.983, 8.118, 15.617], [8.976, 8.719, 11.857], [0.581, 4.07, 12.986], [6.19, 8.042, 13.823], [10.012, 0.131, 11.879], [7.889, 4.589, 12.4], [8.925, 7.54, 15.017], [5.045, 10.403, 16.319], [4.139, 1.431, 16.247], [1.958, 3.867, 11.991], [0.402, 1.446, 18.242], [7.422, 2.779, 19.684], [4.398, 6.603, 13.694], [3.354, 4.378, 14.356], [0.776, 8.473, 19.082], [7.331, 9.241, 12.652], [2.201, 1.113, 18.066], [8.609, 0.927, 14.348], [10.361, 2.463, 16.849]]}, "structure_after_r2SCAN": {"cell_angstrom": [10.5, 10.5, 29.0], "elements": "O O Si O Si O O O O O Si Si O O O O O O O Si O O Si O O O O O Si O O O O Si O Si O Si O O Si O O O Si O O O Si O Si Si Si Si Si O O O O O O O O O Si Si Si Si O Si O Si O O O Hf O O O O O O O Hf Hf O O O O O Hf Hf O O O O O O Hf Hf O O Hf O Hf O O Hf Hf O Hf Hf O O Hf O Hf O O Hf O O O O O O Hf O Hf O O Hf O O O Hf O Hf Hf O O Hf Hf O O Al Al Zr Al Zr O O Al Al O O Al O O O O O O O O", "tags": "111011001000011111000100110010101011101010011011010000000011000001111111212212121112222111212211112111111221122112221222212122221122111211222112111111111111111111111", "positions_angstrom": [[4.335, 4.567, 11.685], [10.266, 4.678, 9.697], [2.415, 0.197, 9.604], [2.556, 7.418, 8.868], [4.545, 4.72, 13.31], [8.391, 3.554, 14.685], [2.048, 0.667, 8.041], [3.734, 3.728, 6.107], [1.33, 9.567, 9.998], [0.396, 8.59, 7.823], [4.088, 7.032, 8.518], [5.14, 9.681, 6.988], [4.251, 5.845, 7.43], [2.686, 3.128, 17.221], [7.585, 8.387, 15.19], [9.261, 5.93, 16.23], [0.285, 7.327, 10.211], [10.485, 5.419, 12.199], [7.866, 5.01, 7.718], [4.957, 4.532, 6.792], [5.914, 10.472, 8.19], [8.289, 10.428, 9.415], [1.022, 4.642, 8.681], [4.654, 8.32, 7.728], [7.923, 1.722, 11.274], [6.288, 9.08, 10.348], [7.579, 8.41, 8.019], [7.849, 2.363, 8.458], [0.388, 1.362, 11.151], [9.134, 9.117, 5.946], [10.392, 2.368, 12.39], [1.551, 3.405, 7.769], [6.992, 4.526, 10.002], [1.189, 8.236, 9.171], [5.92, 4.108, 13.838], [10.107, 5.92, 10.759], [4.368, 8.496, 12.14], [7.139, 3.821, 8.538], [2.589, 6.468, 11.734], [9.204, 5.132, 5.575], [2.812, 4.915, 11.187], [6.347, 9.361, 5.913], [3.873, 10.435, 6.315], [2.37, 4.952, 9.601], [4.748, 8.69, 10.587], [7.524, 7.031, 5.832], [6.365, 6.522, 12.003], [1.961, 1.298, 10.716], [2.306, 0.413, 6.457], [3.825, 9.917, 9.934], [7.704, 5.474, 6.17], [7.001, 9.549, 9.013], [0.225, 5.644, 5.963], [2.143, 3.384, 6.227], [7.676, 8.526, 6.394], [5.615, 3.677, 8.009], [6.231, 4.824, 5.763], [2.024, 1.841, 5.724], [4.745, 7.155, 9.961], [10.091, 1.767, 9.786], [0.423, 7.21, 5.507], [0.58, 5.734, 7.557], [1.295, 9.807, 5.792], [1.266, 4.502, 5.398], [0.193, 8.676, 6.232], [3.315, 7.397, 12.84], [7.319, 5.514, 11.25], [8.472, 1.521, 9.769], [8.576, 6.538, 10.769], [7.466, 4.565, 13.86], [4.541, 9.415, 17.71], [3.412, 1.634, 17.398], [9.166, 6.268, 21.658], [0.4, 2.416, 19.196], [7.417, 9.02, 23.432], [5.67, 7.731, 23.052], [3.974, -0.307, 19.958], [2.171, 3.748, 21.469], [3.81, 7.623, 19.432], [3.921, 1.338, 23.491], [0.751, 4.004, 14.657], [1.564, 6.483, 15.502], [7.62, 4.958, 19.836], [9.173, 2.489, 23.057], [0.418, -0.096, 21.958], [5.675, 3.739, 21.472], [0.422, 1.338, 23.486], [4.787, 8.627, 15.119], [0.505, -0.166, 19.768], [9.492, -0.17, 17.781], [9.168, 7.732, 23.051], [9.39, 9.053, 19.364], [3.914, 9.022, 23.426], [7.418, 6.58, 23.479], [4.462, 2.022, 18.606], [2.199, 8.375, 17.036], [3.783, 4.735, 19.59], [6.235, 7.214, 18.415], [7.418, 5.148, 21.952], [8.557, 10.107, 15.913], [7.438, 9.741, 19.746], [3.815, 6.172, 16.438], [5.567, 9.025, 19.342], [0.263, 4.891, 19.881], [2.455, 9.177, 18.967], [3.916, 6.582, 23.478], [3.919, 3.777, 23.424], [1.775, 3.925, 19.173], [9.798, 3.723, 16.09], [0.414, 9.023, 23.423], [3.917, 5.151, 21.952], [7.756, 5.845, 18.011], [9.94, 8.416, 15.965], [7.423, 1.336, 23.493], [3.919, -0.096, 21.964], [0.42, 3.778, 23.42], [4.516, 6.173, 18.277], [5.672, 8.99, 21.474], [2.169, 6.27, 21.654], [5.673, 2.486, 23.059], [2.172, 1.018, 21.67], [6.765, 0.036, 16.423], [5.668, 6.264, 21.662], [8.959, 7.337, 18.409], [2.166, 8.994, 21.468], [9.171, 3.743, 21.469], [2.172, 2.49, 23.054], [5.672, 1.015, 21.677], [2.382, 4.699, 15.806], [7.479, 6.11, 14.391], [9.169, 1.018, 21.673], [7.42, -0.099, 21.965], [8.683, 4.019, 17.738], [1.02, 4.942, 17.461], [5.916, 4.662, 17.894], [2.168, 7.734, 23.048], [2.49, 8.177, 13.907], [5.741, 3.288, 19.362], [0.418, 5.153, 21.947], [7.423, 3.776, 23.427], [9.163, 8.993, 21.472], [9.059, 3.288, 19.534], [0.441, 7.133, 17.159], [0.419, 6.582, 23.474], [9.598, 7.671, 13.373], [8.89, 1.327, 12.718], [3.007, 7.732, 15.584], [9.05, 8.634, 11.914], [0.616, 3.958, 12.91], [6.238, 7.81, 13.8], [10.049, 0.066, 11.8], [7.978, 4.483, 12.322], [8.946, 7.223, 15.006], [5.098, 10.079, 16.206], [4.092, 1.03, 16.09], [1.954, 3.777, 11.862], [0.385, 0.964, 18.114], [7.393, 2.26, 19.52], [4.411, 6.386, 13.624], [3.399, 4.105, 14.212], [0.75, 7.958, 19.009], [7.355, 9.055, 12.63], [2.175, 0.646, 17.932], [8.738, 0.619, 14.236], [10.326, 1.964, 16.681]]}, "run_times": ["melt and quench of 2 cells with the learned potential PET-MAD, 64 runs (165 atoms): 2,112 to 6,407 s each on 4 vCPUs (AMD EPYC, Intel Xeon).", "r²SCAN relaxation, 128 runs (165 atoms): 99 to 1,020 s each on 16 vCPUs (AMD EPYC, Intel Xeon).", "HSE06 single point, 3 runs (165 atoms): 383 to 416 s each on 16 vCPUs (AMD EPYC)."]}